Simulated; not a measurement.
{"series": "Core levels after adsorption of HNMe2 on Si(100)", "what_changes": "how the surface is ended", "about": "These values are gathered from the members' own records, and the series may have further members that aren't given here. A pair of members is compared in the methods that have both. The methods disagree on it if two put it in opposite orders, each by more than any stated margin, and it's otherwise too close to tell if one is within that margin. Signs are counted likewise. A percentage is null where the mean size is within the margin. Agreement between methods doesn't show that they're right.", "quantities": [{"quantity": "N 1s binding energy from the clean face's vacuum level, in eV", "methods_and_checks": ["Plane-wave PAW DFT in VASP 6.6.1, as the difference of total energies with and without a core hole, corrected on a surface for the hole's periodic images. Each functional takes the same structure, which r²SCAN+rVV10 in our DFT code relaxed, mostly from a learned potential's proposal. Each element's binding energies are tied to one measured line, so the functionals' agreement on their size shows little, and it's their changes between members that test them. The runs have a frozen core, and on our test molecules r²SCAN's 2p shifts of Al, Si, P and S were on average 6 to 7% larger than all-electron PySCF's, by up to 0.6 eV, and some metals' were off by as large a share or more. A small shift whose initial- and final-state parts nearly cancel can be off by a larger one. A member with unlike atoms of an element gives the sort that its note names. Unless the quantity names an element, that atom can be of another element from one member to the next, as the one that binds comes first. Outside metals each face has its own zero, its vacuum level, so a change of binding energy between faces includes that of their potentials, and spectra wouldn't show it as it stands. Members can differ in their site and coverage, and their own records have the known errors."], "members": [{"member": "bare Si(100), with buckled dimers (p(2×2))", "note": "1s of N in HNMe2, bonded to H and 2 C, and to Si of the surface", "r²SCAN": 406.36, "HSE06": 406.38, "PBEsol": 406.31}, {"member": "Si(100)-(2×1), with one F on each dimer atom", "note": "1s of N in HNMe2, bonded to H and 2 C, and to Si of the surface", "r²SCAN": 406.4, "HSE06": 406.51, "PBEsol": 406.38}, {"member": "Si(100)-(2×1), with one OH and one H on each dimer, and every OH on the same side of the row", "note": "1s of N in HNMe2 (which has no bond to the surface), bonded to H and 2 C", "r²SCAN": 404.22, "HSE06": 404.25, "PBEsol": 404.3}], "agreement": {"margin": 0.1, "all methods": {"on_each_member's_sign": {"agree": 3, "disagree": 0}, "on_each_pair's_order": {"agree": 2, "disagree": 0, "too_close_to_tell": 1}}, "HSE06 against r²SCAN": {"on_each_member's_sign": {"agree": 3, "disagree": 0}, "on_each_pair's_order": {"agree": 2, "disagree": 0, "too_close_to_tell": 1}, "mean_difference": 0.0533, "mean_absolute_difference_as_percent_of_the_mean_size": 0.0, "mean_absolute_difference_in_changes_between_members_as_percent_of_their_mean_size": 4.1}, "PBEsol against r²SCAN": {"on_each_member's_sign": {"agree": 3, "disagree": 0}, "on_each_pair's_order": {"agree": 2, "disagree": 0, "too_close_to_tell": 1}, "mean_difference": 0.00333, "mean_absolute_difference_as_percent_of_the_mean_size": 0.0, "mean_absolute_difference_in_changes_between_members_as_percent_of_their_mean_size": 6.0}}}, {"quantity": "shift from free HNMe2's N bonded to H and 2 C, in eV", "methods_and_checks": ["Plane-wave PAW DFT in VASP 6.6.1, as the difference of total energies with and without a core hole, corrected on a surface for the hole's periodic images. Each functional takes the same structure, which r²SCAN+rVV10 in our DFT code relaxed, mostly from a learned potential's proposal. Each element's binding energies are tied to one measured line, so the functionals' agreement on their size shows little, and it's their changes between members that test them. The runs have a frozen core, and on our test molecules r²SCAN's 2p shifts of Al, Si, P and S were on average 6 to 7% larger than all-electron PySCF's, by up to 0.6 eV, and some metals' were off by as large a share or more. A small shift whose initial- and final-state parts nearly cancel can be off by a larger one. A member with unlike atoms of an element gives the sort that its note names. Unless the quantity names an element, that atom can be of another element from one member to the next, as the one that binds comes first. Outside metals each face has its own zero, its vacuum level, so a change of binding energy between faces includes that of their potentials, and spectra wouldn't show it as it stands. Members can differ in their site and coverage, and their own records have the known errors."], "members": [{"member": "bare Si(100), with buckled dimers (p(2×2))", "note": "1s of N in HNMe2, bonded to H and 2 C, and to Si of the surface; counted from free HNMe2's N bonded to H and 2 C", "r²SCAN": 1.5, "HSE06": 1.5, "PBEsol": 1.35}, {"member": "Si(100)-(2×1), with one F on each dimer atom", "note": "1s of N in HNMe2, bonded to H and 2 C, and to Si of the surface; counted from free HNMe2's N bonded to H and 2 C", "r²SCAN": 1.54, "HSE06": 1.63, "PBEsol": 1.41}, {"member": "Si(100)-(2×1), with one OH and one H on each dimer, and every OH on the same side of the row", "note": "1s of N in HNMe2 (which has no bond to the surface), bonded to H and 2 C; counted from free HNMe2's N bonded to H and 2 C", "r²SCAN": -0.64, "HSE06": -0.63, "PBEsol": -0.66}], "agreement": {"margin": 0.1, "all methods": {"on_each_member's_sign": {"agree": 3, "disagree": 0}, "on_each_pair's_order": {"agree": 2, "disagree": 0, "too_close_to_tell": 1}}, "HSE06 against r²SCAN": {"on_each_member's_sign": {"agree": 3, "disagree": 0}, "on_each_pair's_order": {"agree": 2, "disagree": 0, "too_close_to_tell": 1}, "mean_difference": 0.0333, "mean_absolute_difference_as_percent_of_the_mean_size": 2.7, "mean_absolute_difference_in_changes_between_members_as_percent_of_their_mean_size": 4.1}, "PBEsol against r²SCAN": {"on_each_member's_sign": {"agree": 3, "disagree": 0}, "on_each_pair's_order": {"agree": 2, "disagree": 0, "too_close_to_tell": 1}, "mean_difference": -0.1, "mean_absolute_difference_as_percent_of_the_mean_size": 8.2, "mean_absolute_difference_in_changes_between_members_as_percent_of_their_mean_size": 6.0}}}, {"quantity": "C 1s binding energy from the clean face's vacuum level, in eV", "methods_and_checks": ["Plane-wave PAW DFT in VASP 6.6.1, as the difference of total energies with and without a core hole, corrected on a surface for the hole's periodic images. Each functional takes the same structure, which r²SCAN+rVV10 in our DFT code relaxed, mostly from a learned potential's proposal. Each element's binding energies are tied to one measured line, so the functionals' agreement on their size shows little, and it's their changes between members that test them. The runs have a frozen core, and on our test molecules r²SCAN's 2p shifts of Al, Si, P and S were on average 6 to 7% larger than all-electron PySCF's, by up to 0.6 eV, and some metals' were off by as large a share or more. A small shift whose initial- and final-state parts nearly cancel can be off by a larger one. A member with unlike atoms of an element gives the sort that its note names. Unless the quantity names an element, that atom can be of another element from one member to the next, as the one that binds comes first. Outside metals each face has its own zero, its vacuum level, so a change of binding energy between faces includes that of their potentials, and spectra wouldn't show it as it stands. Members can differ in their site and coverage, and their own records have the known errors."], "members": [{"member": "bare Si(100), with buckled dimers (p(2×2))", "note": "1s of C in HNMe2, bonded to 3 H and N", "r²SCAN": 291.51, "HSE06": 291.51, "PBEsol": 291.39}, {"member": "Si(100)-(2×1), with one F on each dimer atom", "note": "1s of C in HNMe2, bonded to 3 H and N", "r²SCAN": 291.81, "HSE06": 291.86, "PBEsol": 291.69}, {"member": "Si(100)-(2×1), with one OH and one H on each dimer, and every OH on the same side of the row", "note": "1s of C in HNMe2 (which has no bond to the surface), bonded to 3 H and N", "r²SCAN": 290.44, "HSE06": 290.46, "PBEsol": 290.38}], "agreement": {"margin": 0.1, "all methods": {"on_each_member's_sign": {"agree": 3, "disagree": 0}, "on_each_pair's_order": {"agree": 3, "disagree": 0}}, "HSE06 against r²SCAN": {"on_each_member's_sign": {"agree": 3, "disagree": 0}, "on_each_pair's_order": {"agree": 3, "disagree": 0}, "mean_difference": 0.0233, "mean_absolute_difference_as_percent_of_the_mean_size": 0.0, "mean_absolute_difference_in_changes_between_members_as_percent_of_their_mean_size": 3.6}, "PBEsol against r²SCAN": {"on_each_member's_sign": {"agree": 3, "disagree": 0}, "on_each_pair's_order": {"agree": 3, "disagree": 0}, "mean_difference": -0.1, "mean_absolute_difference_as_percent_of_the_mean_size": 0.0, "mean_absolute_difference_in_changes_between_members_as_percent_of_their_mean_size": 4.4}}}, {"quantity": "shift from free HNMe2's C bonded to 3 H and N, in eV", "methods_and_checks": ["Plane-wave PAW DFT in VASP 6.6.1, as the difference of total energies with and without a core hole, corrected on a surface for the hole's periodic images. Each functional takes the same structure, which r²SCAN+rVV10 in our DFT code relaxed, mostly from a learned potential's proposal. Each element's binding energies are tied to one measured line, so the functionals' agreement on their size shows little, and it's their changes between members that test them. The runs have a frozen core, and on our test molecules r²SCAN's 2p shifts of Al, Si, P and S were on average 6 to 7% larger than all-electron PySCF's, by up to 0.6 eV, and some metals' were off by as large a share or more. A small shift whose initial- and final-state parts nearly cancel can be off by a larger one. A member with unlike atoms of an element gives the sort that its note names. Unless the quantity names an element, that atom can be of another element from one member to the next, as the one that binds comes first. Outside metals each face has its own zero, its vacuum level, so a change of binding energy between faces includes that of their potentials, and spectra wouldn't show it as it stands. Members can differ in their site and coverage, and their own records have the known errors."], "members": [{"member": "bare Si(100), with buckled dimers (p(2×2))", "note": "1s of C in HNMe2, bonded to 3 H and N; counted from free HNMe2's C bonded to 3 H and N", "r²SCAN": 0.11, "HSE06": 0.1, "PBEsol": -0.02}, {"member": "Si(100)-(2×1), with one F on each dimer atom", "note": "1s of C in HNMe2, bonded to 3 H and N; counted from free HNMe2's C bonded to 3 H and N", "r²SCAN": 0.4, "HSE06": 0.44, "PBEsol": 0.28}, {"member": "Si(100)-(2×1), with one OH and one H on each dimer, and every OH on the same side of the row", "note": "1s of C in HNMe2 (which has no bond to the surface), bonded to 3 H and N; counted from free HNMe2's C bonded to 3 H and N", "r²SCAN": -0.97, "HSE06": -0.96, "PBEsol": -1.03}], "agreement": {"margin": 0.1, "all methods": {"on_each_member's_sign": {"agree": 2, "disagree": 0, "too_close_to_tell": 1}, "on_each_pair's_order": {"agree": 3, "disagree": 0}}, "HSE06 against r²SCAN": {"on_each_member's_sign": {"agree": 2, "disagree": 0, "too_close_to_tell": 1}, "on_each_pair's_order": {"agree": 3, "disagree": 0}, "mean_difference": 0.0133, "mean_absolute_difference_as_percent_of_the_mean_size": 4.1, "mean_absolute_difference_in_changes_between_members_as_percent_of_their_mean_size": 3.6}, "PBEsol against r²SCAN": {"on_each_member's_sign": {"agree": 2, "disagree": 0, "too_close_to_tell": 1}, "on_each_pair's_order": {"agree": 3, "disagree": 0}, "mean_difference": -0.103, "mean_absolute_difference_as_percent_of_the_mean_size": 20.9, "mean_absolute_difference_in_changes_between_members_as_percent_of_their_mean_size": 5.1}}}, {"quantity": "shift from the substrate's own line, of a surface atom that the species has changed, in eV", "methods_and_checks": ["Plane-wave PAW DFT in VASP 6.6.1, as the difference of total energies with and without a core hole, corrected on a surface for the hole's periodic images. Each functional takes the same structure, which r²SCAN+rVV10 in our DFT code relaxed, mostly from a learned potential's proposal. Each element's binding energies are tied to one measured line, so the functionals' agreement on their size shows little, and it's their changes between members that test them. The runs have a frozen core, and on our test molecules r²SCAN's 2p shifts of Al, Si, P and S were on average 6 to 7% larger than all-electron PySCF's, by up to 0.6 eV, and some metals' were off by as large a share or more. A small shift whose initial- and final-state parts nearly cancel can be off by a larger one. A member with unlike atoms of an element gives the sort that its note names. Unless the quantity names an element, that atom can be of another element from one member to the next, as the one that binds comes first. Outside metals each face has its own zero, its vacuum level, so a change of binding energy between faces includes that of their potentials, and spectra wouldn't show it as it stands. Members can differ in their site and coverage, and their own records have the known errors."], "members": [{"member": "bare Si(100), with buckled dimers (p(2×2))", "note": "2p3/2 of surface Si bonded to 3 Si, and to N of the species", "r²SCAN": 0.72, "HSE06": 0.74, "PBEsol": 0.67}, {"member": "Si(100)-(2×1), with one F on each dimer atom", "note": "2p3/2 of surface Si bonded to F and 3 Si, and to N of the species", "r²SCAN": 1.35, "HSE06": 1.36, "PBEsol": 1.21}], "agreement": {"margin": 0.1, "all methods": {"on_each_member's_sign": {"agree": 2, "disagree": 0}, "on_each_pair's_order": {"agree": 1, "disagree": 0}}, "HSE06 against r²SCAN": {"on_each_member's_sign": {"agree": 2, "disagree": 0}, "on_each_pair's_order": {"agree": 1, "disagree": 0}, "mean_difference": 0.015, "mean_absolute_difference_as_percent_of_the_mean_size": 1.4, "mean_absolute_difference_in_changes_between_members_as_percent_of_their_mean_size": 1.6}, "PBEsol against r²SCAN": {"on_each_member's_sign": {"agree": 2, "disagree": 0}, "on_each_pair's_order": {"agree": 1, "disagree": 0}, "mean_difference": -0.095, "mean_absolute_difference_as_percent_of_the_mean_size": 9.2, "mean_absolute_difference_in_changes_between_members_as_percent_of_their_mean_size": 14.3}}}]}